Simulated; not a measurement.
{"formula": "SnSe", "space_group": "Fm-3m", "property": "Seebeck coefficient against doping and temperature", "of": {"carriers": "electrons"}, "method": {"name": "Boltzmann equation at a constant relaxation time, on r²SCAN's bands with spin–orbit coupling and without rVV10", "program": "The DFT code and BoltzTraP2 26.3.1", "known_error": "In our tests on 18 doped crystals with gaps under 1 eV in r²SCAN, it missed 76 measured coefficients by 24 μV/K in the median, and nine in ten by under 100."}, "notes": ["BoltzTraP2 interpolated the bands from 401 k-points that symmetry leaves distinct, and misses further points near the edges by about 1 meV.", "The undoped values hang on the gap, and the coefficient above all on the assumption that electrons and holes have the same relaxation time.", "Each mass is that of one parabolic band with as many electrons and the same conductivity or Seebeck coefficient. Those are of the electrons alone, and count the undoped crystal's own among them.", "While one sign of carrier conducts, the coefficient depends on how the relaxation time changes with energy, and not on its length. The second set of values has scattering in proportion to the density of states, which in doped crystals missed measurements by more, nearly always falling short, and sometimes had the wrong sign.", "Doping only moves the Fermi level in the static crystal's bands, which is crude at 10²¹ per cm³. Phonon drag and polarons are left out, and whether the crystal can be so doped or so heated isn't calculated.", "The remaining notes are on the crystal's structure and ground state.", "A real form can lie above another if it is made at high pressure or temperature. DFT can also misrank two forms, as r²SCAN puts rutile above anatase, and hcp Co above bcc.", "The ground state's two gaps alone don't show whether spin–orbit coupling has inverted the bands."], "caution": "Some of these results are doubtful; see the notes after them.", "values": {"net_doping_per_cm3": [1e+18, 1e+19, 1e+20, 1e+21], "seebeck_coefficient_microvolt_per_K": {"300 K": [-266, -278, -102, -27], "600 K": [-44, -126, -165, -57], "900 K": [-11, -36, -155, -89]}, "seebeck_coefficient_with_scattering_by_density_of_states_microvolt_per_K": {"300 K": [-231, -250, -72, -4], "600 K": [-19, -89, -122, -12], "900 K": [-4, -21, -104, -26]}, "conductivity_over_relaxation_time_1e18_per_ohm_m_s": {"300 K": [0.49, 2.8, 24, 120], "600 K": [4.8, 5.4, 20, 120], "900 K": [13, 14, 21, 120]}, "undoped_seebeck_coefficient_microvolt_per_K": {"300 K": -72, "600 K": -34, "900 K": -8}, "undoped_seebeck_coefficient_with_scattering_by_density_of_states_microvolt_per_K": {"300 K": -41, "600 K": -10, "900 K": -3}, "undoped_conductivity_over_relaxation_time_1e18_per_ohm_m_s": {"300 K": 0.38, "600 K": 4.8, "900 K": 13}, "undoped_carriers_of_each_sign_per_cm3": {"300 K": 7.5e+17, "600 K": 1.2e+19, "900 K": 3.9e+19}, "fermi_level_above_the_conduction_band_bottom_eV": {"300 K": [-0.08, -0.03, 0.06, 0.31], "600 K": [-0.1, -0.08, 0.03, 0.3], "900 K": [-0.1, -0.09, -0.01, 0.28]}, "conductivity_mass_in_electron_masses": {"300 K": [0.099, 0.1, 0.12, 0.23], "600 K": [0.13, 0.13, 0.14, 0.24], "900 K": [0.16, 0.16, 0.16, 0.24]}, "seebeck_mass_in_electron_masses": {"300 K": [0.9, 0.89, 0.8, 0.89], "600 K": [0.82, 0.82, 0.81, 0.97], "900 K": [0.84, 0.84, 0.85, 1.0]}, "highest_power_factor_over_relaxation_time_1e10_W_per_m_K2_s": {"300 K": 30, "600 K": 57, "900 K": 92}, "doping_at_that_power_factor_per_cm3": {"300 K": 4e+19, "600 K": 1e+20, "900 K": 1e+21}, "seebeck_coefficient_at_that_power_factor_microvolt_per_K": {"300 K": -169, "600 K": -146, "900 K": -89}, "with_a_coefficient_of_at_least_100_microvolt_per_K": {"highest_power_factor_over_relaxation_time_1e10_W_per_m_K2_s": {"900 K": 91}, "doping_at_that_power_factor_per_cm3": {"900 K": 5e+20}, "seebeck_coefficient_at_that_power_factor_microvolt_per_K": {"900 K": -114}}, "gap_of_these_bands_eV": 0.2}, "structure": {"cell": {"a": 5.982}, "sites": [["Sn", "4a", 0, 0, 0], ["Se", "4b", 0.5, 0.5, 0.5]], "relaxed_in": "r²SCAN+rVV10", "starting_structure": "a calculated one from the Materials Project"}, "ground_state": {"method": "r²SCAN+rVV10", "program": "dft", "energy_above_hull_meV_per_atom": 40, "magnetic_order": "none"}, "notes_on_the_results": {"notes": ["The undoped crystal's own electrons and holes change the coefficient by 10 μV/K or more up to 10¹⁸ per cm³ at 300 K, up to 10¹⁹ at 600 K and up to 10²⁰ at 900 K, and the second set's often at heavier doping and lower temperature too. Those values hang on the gap, and on giving electrons and holes the same relaxation time. r²SCAN usually makes a gap too narrow. HSE06 gives these bands a gap of 0.20 eV.", "The bands have a gap of 0.20 eV, against a gap or overlap of under 0.05 eV without spin–orbit coupling.", "Within 0.3 eV of their bottom, the conduction bands have minima at a point near k = (0.55, 0.5, 0.43) (4 valleys). Here k is in the reciprocal axes of the conventional cell. Valleys with a barrier of under 15 meV between them count as one.", "If the real crystal has a gap, even HSE06 may leave it too narrow or closed, since the structure was relaxed without one, which can move the bonds that set it.", "The highest power factor is sought among the dopings of 10¹⁷ to 10²¹ per cm³ that give the coefficient the carriers' own sign, and leave the Fermi level within 0.5 eV of the gap. At 900 K it is still rising at one of those limits. At 900 K its coefficient is under 100 μV/K in size, so the carriers' own conduction of heat would leave a poor thermoelectric.", "The remaining notes are on the crystal's structure and ground state.", "The crystal lies 40 meV per atom above another structure of this formula, one from the Materials Project in space group Pnma.", "The ground state's bands, in r²SCAN+rVV10, touch or overlap only slightly, and that functional can close a real gap."]}, "run_times": {"this_property": ["r²SCAN single point, 2 runs (2 atoms): 5 s (6×6×6 k-mesh) and 5 s (9×9×9 k-mesh) on 4 vCPUs (AMD EPYC).", "r²SCAN single point with band energies, 6 runs (2 atoms, 432 k-points): from 4 s (bands at 32 k-points) to 8 s (bands at 417 k-points) on 4 vCPUs (AMD EPYC), summing to 32 s.", "r²SCAN+SOC single point with band energies, 4 runs (2 atoms, 7×7×7 k-mesh): from 6 s (bands at 35 k-points) to 12 s (bands at 119 k-points) on 4 vCPUs (AMD EPYC), summing to 38 s.", "BoltzTraP2, band interpolation and Boltzmann transport (2 atoms, 4 bands, 401 irreducible k-points): 25 s on 4 vCPUs (AMD EPYC).", "BoltzTraP2, band interpolation and search for valleys (2 atoms, 4 bands, 401 irreducible k-points): 23 s on 4 vCPUs (AMD EPYC).", "Together these used 8.5 vCPU-minutes."]}}